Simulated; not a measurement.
{"subject": "Diffusion of S along the Σ7 (111) twist boundary of Cu (fcc)", "series": ["Solutes and the host's own atoms diffusing along the Σ7 (111) twist boundary of Cu (fcc), in which the moving element changes", "Diffusion of S along grain boundaries of Cu (fcc), in which the boundary changes", "Diffusion of S along the Σ7 (111) twist boundary of metals, in which the host changes"], "method": "Plane-wave PAW r²SCAN, at a cutoff of 450 eV, with no spin–orbit coupling, zero-point energy, tunnelling or entropy. The periodic cell has 273 sites and one defect, 11.6 Å from its images. Its size is fixed, as are the atoms at its second boundary, 14.6 Å away on one side and 12.5 Å on the other side. The perfect crystal's cell has 108 sites, and meshes that are about as dense. A learned potential proposed the defect's forms and the hops between them, some of several atoms at once, within about 4.5 Å of the boundary. An optimiser of ours then relaxed on r²SCAN's forces the forms that might be lowest, and the forms and saddles of the lowest routes, aiming at 0.03 eV/Å, on 4 k-points and with a Gaussian smearing of 0.25 eV. Those runs had no spin. Hops in which atoms pass from site to site in a ring round the cell were left out. Each relaxed hop was traced from end to end, in steps that move no atom by more than about 1 Å, so a short one may have no points but its ends and its top. No frequencies were calculated. Each energy is a single point on 20 k-points, with a search for lower electronic states, extrapolated from a smearing of 0.15 eV. There the program solves a few k-points and interpolates to the rest, and the search's trials take a coarser mesh. The other methods are such single points on r²SCAN's deciding structures, on 20 k-points, scaled to their own volume of Cu: PBEsol (360 eV, lengths × 0.9964) and RPBE (360 eV, lengths × 1.0269). Lengths, charges and moments are r²SCAN's. A route is a chain of hops that carries S on without end, at least partly along the named direction, and its migration barrier is its highest point over that defect's lowest form. A guest and its vacancy or extra atom travel together, within about half the cell's width, so routes on which they part are left out. Each activation energy counts from the lowest state in its own cell, so where the boundary binds the mover it can have a higher one than the crystal and still carry more. An activation energy adds the cost of forming that defect from the lowest state of S in the same cell, with the host's atoms taken from or given to the perfect crystal.", "known_errors": "In random cases without a gap, a second search, twice as hard and on another potential, changed the easiest direction's value by 0.03 eV on average (2% of the mean value), and by over 0.1 eV in 4 of 32, and the other direction's by 0.02 eV on average (1% of the mean value), and by over 0.1 eV in 3 of 32. In tests, mostly of metals' grain boundaries, a new search in a cell of about twice the area changed the easiest direction's value by 0.15 eV on average (8% of the mean value), and by over 0.1 eV in 7 of 12, and the other direction's by 0.13 eV on average (6% of the mean value), and by over 0.1 eV in 3 of 11. One ordered boundary or interface at 0 K isn't a real one, which is more disordered and has many routes.", "lab_check": "This sort missed its lab check, of activation energies in metals. Differences between guests in one metal were off by 0.41 eV, or 148% of their measured size. Differences between metals' self-diffusion were off by 0.50 eV, or 54% of their measured size. Most guests' measurements are of the triple product, which includes segregation, and were compared with the route's top over the guest in the perfect crystal. The median of three of our higher-energy boundaries stood for a polycrystal. Each was taken in its easiest direction, though a real polycrystal needs the harder ones too.", "clean_boundary": {"method": "r²SCAN", "crystal": "fcc", "sigma": 7, "disorientation_deg": 38.21, "energy_J_m2": 0.41, "excess_volume_A": 0.11, "work_of_separation_J_m2": 2.73, "roomiest_hole_radius_A": 1.83, "roomiest_hole_radius_in_the_bulk_A": 1.79, "repeat_in_coincidence_cells": 1, "found_by": "A search of 3,445 trials on interatomic potentials, ranked by the learned PET-MAD, varied the grains' slide, the boundary's number of atoms and its repeat, at the crystal's composition. r²SCAN relaxed the lowest candidates, and this is the lowest of those that ended soundly, or the simplest that ties with it. Another form lies within 3% of its energy."}, "doubts": ["Some of these results are doubtful; see the notes after them."], "in_the_perfect_crystal": [{"defect": "S on a site", "searched": {"PET-MAD": {"starts": 5, "forms": 1}, "r²SCAN": {"forms": 1}}, "forms": [{"form": "A", "S": {"neighbours_A": {"Cu": [2.55, 2.55, 2.55, 2.56, 2.56, 2.56, 2.56, 2.56, 2.57, 2.57, 2.57, 2.57]}, "next_atom_beyond_those_A": 3.59, "Voronoi_volume_A3": 11.9, "from_the_nearest_Cu_site_A": 0.01, "Bader_charge_e": -0.75}, "over_the_lowest_form_eV": {"r²SCAN": 0.0}}], "lowest_form_over_the_lowest_state_of_S_here_eV": {"r²SCAN": 0.0, "PBEsol": 0.0, "RPBE": 0.0}}, {"defect": "S in place of Cu, with one Cu vacancy", "searched": {"PET-MAD": {"starts": 20, "forms": 5, "paths": 9}, "r²SCAN": {"forms": 1, "paths": 2}}, "forms": [{"form": "A", "S": {"neighbours_A": {"Cu": [2.4, 2.4, 2.41, 2.41, 2.55, 2.58, 2.7, 2.71, 2.72, 2.72, 2.81]}, "next_atom_beyond_those_A": 3.39, "Voronoi_volume_A3": 13.1, "from_the_nearest_Cu_site_A": 0.29, "Bader_charge_e": -0.74}, "emptiest_Cu_site_before_it_was_emptied": {"neighbours_A": {"Cu": [2.53, 2.53, 2.53, 2.53, 2.53, 2.53, 2.53, 2.53, 2.53, 2.53, 2.53, 2.53]}, "next_atom_beyond_those_A": 3.58, "Voronoi_volume_A3": 11.4}, "nearest_atom_to_that_site_now_A": 2.24, "S_to_that_A": 2.24, "over_the_lowest_form_eV": {"r²SCAN": 0.0}}], "lowest_form_over_the_lowest_state_of_S_here_eV": {"r²SCAN": 0.73, "PBEsol": 0.87, "RPBE": 0.64}, "main_hops": [{"hop": 1, "between_forms": ["A", "A"], "atoms_that_move_A": [["S", 1.96]], "S_at_the_top": {"neighbours_A": {"Cu": [2.25, 2.26, 2.29, 2.29]}, "next_atom_beyond_those_A": 2.73, "Voronoi_volume_A3": 14.4, "Bader_charge_e": -0.71}, "top_over_its_two_ends_eV": {"r²SCAN": [0.2, 0.2]}, "top_over_the_lowest_form_eV": {"r²SCAN": 0.2}}, {"hop": 2, "between_forms": ["A", "A"], "atoms_that_move_A": [["Cu", 2.5]], "Cu_at_the_top": {"neighbours_A": {"S": [2.25], "Cu": [2.34, 2.36, 2.36, 2.75, 2.75, 2.75, 2.76]}, "next_atom_beyond_those_A": 3.29, "Voronoi_volume_A3": 14.5, "Bader_charge_e": 0.2}, "top_over_its_two_ends_eV": {"r²SCAN": [0.74, 0.74]}, "top_over_the_lowest_form_eV": {"r²SCAN": 0.74}}], "lowest_route_in_any_direction": {"hops_in_a_repeat": 4, "repeat_A": 2.53, "highest_hop": 2, "migration_barrier_eV": {"r²SCAN": 0.74, "PBEsol": 0.74, "RPBE": 0.64}}}, {"defect": "S as an interstitial, or on a site beside an interstitial Cu atom", "not_calculated": "The learned potential put this defect's forms, and any routes that it found, over 1 eV above another's."}], "at_the_boundary": [{"defect": "S on a site", "searched": {"PET-MAD": {"starts": 44, "forms": 28}, "r²SCAN": {"forms": 8}}, "forms": [{"form": "A", "S": {"height_A": 1.29, "neighbours_A": {"Cu": [2.34, 2.37, 2.42, 2.43, 2.48, 2.52, 2.56, 2.58, 2.67, 2.71]}, "next_atom_beyond_those_A": 3.25, "Voronoi_volume_A3": 11.9, "from_the_nearest_Cu_site_A": 0.18, "Bader_charge_e": -0.76}, "over_the_lowest_form_eV": {"r²SCAN": 0.0}}, {"form": "B", "S": {"height_A": 1.28, "neighbours_A": {"Cu": [2.34, 2.38, 2.42, 2.43, 2.49, 2.52, 2.57, 2.57, 2.67, 2.71]}, "next_atom_beyond_those_A": 3.27, "Voronoi_volume_A3": 11.9, "from_the_nearest_Cu_site_A": 0.16, "Bader_charge_e": -0.76}, "over_the_lowest_form_eV": {"r²SCAN": 0.0}}, {"form": "C", "S": {"height_A": 1.28, "neighbours_A": {"Cu": [2.35, 2.39, 2.42, 2.45, 2.47, 2.52, 2.54, 2.59, 2.68, 2.7]}, "next_atom_beyond_those_A": 3.15, "Voronoi_volume_A3": 11.9, "from_the_nearest_Cu_site_A": 0.18, "Bader_charge_e": -0.76}, "over_the_lowest_form_eV": {"r²SCAN": 0.05}}], "lowest_form_over_the_lowest_state_of_S_here_eV": {"r²SCAN": 0.0, "PBEsol": 0.0, "RPBE": 0.0}}, {"defect": "S in place of Cu, with one Cu vacancy", "searched": {"PET-MAD": {"starts": 326, "forms": 292, "paths": 540}, "r²SCAN": {"forms": 36, "paths": 26, "further_tops_looked_at": 30}}, "forms": [{"form": "A", "S": {"height_A": 1.25, "neighbours_A": {"Cu": [2.33, 2.34, 2.38, 2.4, 2.49, 2.53, 2.54, 2.78, 2.86]}, "next_atom_beyond_those_A": 3.08, "Voronoi_volume_A3": 12.8, "from_the_nearest_Cu_site_A": 0.33, "Bader_charge_e": -0.75}, "emptiest_Cu_site_before_it_was_emptied": {"height_A": 1.13, "neighbours_A": {"Cu": [2.35, 2.48, 2.48, 2.49, 2.49, 2.53, 2.54, 2.55, 2.57, 2.58]}, "next_atom_beyond_those_A": 2.97, "Voronoi_volume_A3": 11.9}, "nearest_atom_to_that_site_now_A": 2.06, "S_to_that_A": 2.25, "over_the_lowest_form_eV": {"r²SCAN": 0.0}}, {"form": "B", "S": {"height_A": 1.25, "neighbours_A": {"Cu": [2.32, 2.34, 2.38, 2.4, 2.48, 2.53, 2.54, 2.79, 2.88]}, "next_atom_beyond_those_A": 3.08, "Voronoi_volume_A3": 12.9, "from_the_nearest_Cu_site_A": 0.33, "Bader_charge_e": -0.75}, "emptiest_Cu_site_before_it_was_emptied": {"height_A": 1.14, "neighbours_A": {"Cu": [2.35, 2.48, 2.48, 2.49, 2.5, 2.53, 2.54, 2.55, 2.57, 2.58]}, "next_atom_beyond_those_A": 2.98, "Voronoi_volume_A3": 11.9}, "nearest_atom_to_that_site_now_A": 2.05, "S_to_that_A": 2.24, "over_the_lowest_form_eV": {"r²SCAN": 0.01}}, {"form": "C", "S": {"height_A": 1.24, "neighbours_A": {"Cu": [2.32, 2.34, 2.35, 2.46, 2.49, 2.5, 2.56, 2.81, 2.87, 2.98, 3.02]}, "next_atom_beyond_those_A": 3.38, "Voronoi_volume_A3": 12.8, "from_the_nearest_Cu_site_A": 0.18, "Bader_charge_e": -0.75}, "emptiest_Cu_site_before_it_was_emptied": {"height_A": 1.12, "neighbours_A": {"Cu": [2.35, 2.47, 2.48, 2.49, 2.5, 2.54, 2.54, 2.55, 2.57, 2.58, 2.85]}, "next_atom_beyond_those_A": 3.15, "Voronoi_volume_A3": 11.8}, "nearest_atom_to_that_site_now_A": 2.1, "S_to_that_A": 2.43, "over_the_lowest_form_eV": {"r²SCAN": 0.07}}, {"form": "D", "S": {"height_A": 0.98, "neighbours_A": {"Cu": [2.34, 2.35, 2.43, 2.47, 2.58, 2.66, 2.69, 2.72, 2.74, 2.76, 2.93]}, "next_atom_beyond_those_A": 3.32, "Voronoi_volume_A3": 13.2, "from_the_nearest_Cu_site_A": 0.37, "Bader_charge_e": -0.74}, "emptiest_Cu_site_before_it_was_emptied": {"height_A": 1.12, "neighbours_A": {"Cu": [2.35, 2.46, 2.48, 2.5, 2.5, 2.54, 2.54, 2.54, 2.57, 2.59]}, "next_atom_beyond_those_A": 2.89, "Voronoi_volume_A3": 11.8}, "nearest_atom_to_that_site_now_A": 2.04, "S_to_that_A": 2.16, "over_the_lowest_form_eV": {"r²SCAN": 0.17}}, {"form": "E", "S": {"height_A": 0.91, "neighbours_A": {"Cu": [2.29, 2.34, 2.35, 2.36, 2.44, 2.53, 2.73, 2.79]}, "next_atom_beyond_those_A": 3.05, "Voronoi_volume_A3": 13.3, "from_the_nearest_Cu_site_A": 0.59, "Bader_charge_e": -0.76}, "emptiest_Cu_site_before_it_was_emptied": {"height_A": 1.11, "neighbours_A": {"Cu": [2.35, 2.47, 2.47, 2.49, 2.5, 2.54, 2.54, 2.55, 2.57, 2.59, 2.84]}, "next_atom_beyond_those_A": 3.13, "Voronoi_volume_A3": 11.8}, "nearest_atom_to_that_site_now_A": 2.01, "S_to_that_A": 2.01, "over_the_lowest_form_eV": {"r²SCAN": 0.19}}, {"form": "F", "S": {"height_A": 1.3, "neighbours_A": {"Cu": [2.32, 2.34, 2.41, 2.44, 2.44, 2.52, 2.63, 2.63, 2.64]}, "next_atom_beyond_those_A": 3.33, "Voronoi_volume_A3": 12.8, "from_the_nearest_Cu_site_A": 0.34, "Bader_charge_e": -0.76}, "emptiest_Cu_site_before_it_was_emptied": {"height_A": 1.06, "neighbours_A": {"Cu": [2.46, 2.46, 2.49, 2.49, 2.51, 2.54, 2.55, 2.55, 2.56, 2.57, 2.58, 2.87]}, "next_atom_beyond_those_A": 3.29, "Voronoi_volume_A3": 11.7}, "nearest_atom_to_that_site_now_A": 2.29, "S_to_that_A": 2.33, "over_the_lowest_form_eV": {"r²SCAN": 0.21}}, {"form": "G", "S": {"height_A": 0.93, "neighbours_A": {"Cu": [2.37, 2.39, 2.48, 2.5, 2.53, 2.56, 2.66, 2.68, 2.79, 2.86, 2.89]}, "next_atom_beyond_those_A": 3.19, "Voronoi_volume_A3": 13.2, "from_the_nearest_Cu_site_A": 0.37, "Bader_charge_e": -0.75}, "emptiest_Cu_site_before_it_was_emptied": {"height_A": 1.12, "neighbours_A": {"Cu": [2.35, 2.47, 2.48, 2.49, 2.5, 2.54, 2.54, 2.55, 2.57, 2.58, 2.85]}, "next_atom_beyond_those_A": 3.15, "Voronoi_volume_A3": 11.8}, "nearest_atom_to_that_site_now_A": 2.03, "S_to_that_A": 2.14, "over_the_lowest_form_eV": {"r²SCAN": 0.24}}, {"form": "H", "S": {"height_A": 1.05, "neighbours_A": {"Cu": [2.43, 2.43, 2.43, 2.45, 2.5, 2.51, 2.63, 2.66, 2.68, 2.83, 3.05, 3.06]}, "next_atom_beyond_those_A": 3.5, "Voronoi_volume_A3": 12.9, "from_the_nearest_Cu_site_A": 0.21, "Bader_charge_e": -0.76}, "emptiest_Cu_site_before_it_was_emptied": {"height_A": 1.12, "neighbours_A": {"Cu": [2.35, 2.47, 2.48, 2.49, 2.5, 2.54, 2.54, 2.55, 2.57, 2.58, 2.85]}, "next_atom_beyond_those_A": 3.15, "Voronoi_volume_A3": 11.8}, "nearest_atom_to_that_site_now_A": 2.05, "S_to_that_A": 2.37, "over_the_lowest_form_eV": {"r²SCAN": 0.27}}, {"form": "I", "S": {"height_A": 1.24, "neighbours_A": {"Cu": [2.34, 2.38, 2.43, 2.45, 2.47, 2.5, 2.54, 2.64, 2.65]}, "next_atom_beyond_those_A": 3.12, "Voronoi_volume_A3": 12.6, "from_the_nearest_Cu_site_A": 0.33, "Bader_charge_e": -0.76}, "emptiest_Cu_site_before_it_was_emptied": {"height_A": 1.05, "neighbours_A": {"Cu": [2.47, 2.5, 2.5, 2.51, 2.55, 2.55, 2.56, 2.56, 2.56, 2.56, 2.57, 2.59]}, "next_atom_beyond_those_A": 3.61, "Voronoi_volume_A3": 11.6}, "nearest_atom_to_that_site_now_A": 2.27, "S_to_that_A": 2.31, "over_the_lowest_form_eV": {"r²SCAN": 0.41}}, {"form": "J", "S": {"height_A": 0.99, "neighbours_A": {"Cu": [2.32, 2.35, 2.38, 2.4, 2.41, 2.59, 2.75, 2.81]}, "next_atom_beyond_those_A": 2.97, "Voronoi_volume_A3": 13.3, "from_the_nearest_Cu_site_A": 0.38, "Bader_charge_e": -0.74}, "emptiest_Cu_site_before_it_was_emptied": {"height_A": 1.04, "neighbours_A": {"Cu": [2.47, 2.49, 2.5, 2.51, 2.55, 2.55, 2.56, 2.56, 2.56, 2.57, 2.57, 2.58]}, "next_atom_beyond_those_A": 3.61, "Voronoi_volume_A3": 11.5}, "nearest_atom_to_that_site_now_A": 2.18, "S_to_that_A": 2.3, "over_the_lowest_form_eV": {"r²SCAN": 0.46}}, {"form": "K", "S": {"height_A": 1.1, "neighbours_A": {"Cu": [2.28, 2.3, 2.39, 2.41, 2.49, 2.52, 2.69, 2.72, 2.77, 2.87, 2.87]}, "next_atom_beyond_those_A": 3.36, "Voronoi_volume_A3": 12.1, "from_the_nearest_Cu_site_A": 0.25, "Bader_charge_e": -0.77}, "emptiest_Cu_site_before_it_was_emptied": {"height_A": 1.07, "neighbours_A": {"Cu": [2.42, 2.47, 2.47, 2.49, 2.52, 2.55, 2.55, 2.56, 2.56, 2.57, 2.59]}, "next_atom_beyond_those_A": 2.98, "Voronoi_volume_A3": 11.7}, "nearest_atom_to_that_site_now_A": 2.28, "S_to_that_A": 3.01, "over_the_lowest_form_eV": {"r²SCAN": 0.46}}], "lowest_form_over_the_lowest_state_of_S_here_eV": {"r²SCAN": 0.54, "PBEsol": 0.65, "RPBE": 0.46}, "main_hops": [{"hop": 1, "between_forms": ["E", "F"], "atoms_that_move_A": [["S", 1.79]], "S_at_the_top": {"height_A": 1.17, "neighbours_A": {"Cu": [2.24, 2.27, 2.29, 2.35, 2.56, 2.78]}, "next_atom_beyond_those_A": 2.87, "Voronoi_volume_A3": 14.0, "Bader_charge_e": -0.72}, "top_over_its_two_ends_eV": {"r²SCAN": [0.13, 0.12]}, "top_over_the_lowest_form_eV": {"r²SCAN": 0.33}}, {"hop": 2, "between_forms": ["G", "K"], "atoms_that_move_A": [["Cu", 2.45], ["S", 1.9]], "S_at_the_top": {"height_A": 1.13, "neighbours_A": {"Cu": [2.29, 2.32, 2.33, 2.33, 2.43, 2.55, 2.77, 2.87]}, "next_atom_beyond_those_A": 2.92, "Voronoi_volume_A3": 12.4, "Bader_charge_e": -0.76}, "top_over_its_two_ends_eV": {"r²SCAN": [0.45, 0.23]}, "top_over_the_lowest_form_eV": {"r²SCAN": 0.69}}, {"hop": 3, "between_forms": ["I", "one that isn't listed"], "atoms_that_move_A": [["Cu", 2.39]], "Cu_at_the_top": {"height_A": 1.03, "neighbours_A": {"S": [2.25], "Cu": [2.38, 2.39, 2.48, 2.49, 2.54, 2.75, 2.79]}, "next_atom_beyond_those_A": 3.21, "Voronoi_volume_A3": 14.1, "Bader_charge_e": 0.17}, "top_over_the_lowest_form_eV": {"r²SCAN": 0.69}}, {"hop": 4, "between_forms": ["J", "one that isn't listed"], "atoms_that_move_A": [["Cu", 2.59]], "Cu_at_the_top": {"height_A": 1.03, "neighbours_A": {"S": [2.28], "Cu": [2.31, 2.41, 2.44, 2.58, 2.61, 2.64, 2.83]}, "next_atom_beyond_those_A": 3.06, "Voronoi_volume_A3": 14.0, "Bader_charge_e": 0.16}, "top_over_the_lowest_form_eV": {"r²SCAN": 0.7}}, {"hop": 5, "between_forms": ["one that isn't listed", "one that isn't listed"], "atoms_that_move_A": [["Cu", 2.29]], "Cu_at_the_top": {"height_A": 1.03, "neighbours_A": {"S": [2.25], "Cu": [2.38, 2.4, 2.45, 2.52, 2.54, 2.77, 2.78]}, "next_atom_beyond_those_A": 3.22, "Voronoi_volume_A3": 14.1, "Bader_charge_e": 0.17}, "top_over_the_lowest_form_eV": {"r²SCAN": 0.71}}, {"hop": 6, "between_forms": ["one that isn't listed", "one that isn't listed"], "atoms_that_move_A": [["Cu", 2.42]], "Cu_at_the_top": {"height_A": 1.03, "neighbours_A": {"S": [2.23], "Cu": [2.37, 2.4, 2.4, 2.6, 2.69, 2.73, 2.75]}, "next_atom_beyond_those_A": 3.15, "Voronoi_volume_A3": 14.2, "Bader_charge_e": 0.18}, "top_over_the_lowest_form_eV": {"r²SCAN": 0.73}}, {"hop": 7, "between_forms": ["one that isn't listed", "G"], "atoms_that_move_A": [["Cu", 2.48]], "Cu_at_the_top": {"height_A": 1.03, "neighbours_A": {"S": [2.28], "Cu": [2.38, 2.38, 2.43, 2.5, 2.73, 2.81, 2.85]}, "next_atom_beyond_those_A": 3.2, "Voronoi_volume_A3": 14.4, "Bader_charge_e": 0.17}, "top_over_the_lowest_form_eV": {"r²SCAN": 0.75}}, {"hop": 8, "between_forms": ["J", "D"], "atoms_that_move_A": [["Cu", 2.41]], "Cu_at_the_top": {"height_A": 1.03, "neighbours_A": {"S": [2.27], "Cu": [2.37, 2.39, 2.49, 2.5, 2.54, 2.75, 2.82]}, "next_atom_beyond_those_A": 3.26, "Voronoi_volume_A3": 14.2, "Bader_charge_e": 0.17}, "top_over_its_two_ends_eV": {"r²SCAN": [0.31, 0.59]}, "top_over_the_lowest_form_eV": {"r²SCAN": 0.76}}, {"hop": 9, "between_forms": ["I", "H"], "atoms_that_move_A": [["Cu", 2.17]], "Cu_at_the_top": {"height_A": 1.03, "neighbours_A": {"S": [2.3], "Cu": [2.32, 2.4, 2.52, 2.54, 2.54, 2.7, 2.78]}, "next_atom_beyond_those_A": 3.21, "Voronoi_volume_A3": 14.2, "Bader_charge_e": 0.16}, "top_over_its_two_ends_eV": {"r²SCAN": [0.36, 0.5]}, "top_over_the_lowest_form_eV": {"r²SCAN": 0.77}}], "lowest_route_along_[3-2-1]": {"hops_in_a_repeat": 10, "repeat_A": {"[3-2-1]": 6.69, "[14-5]": 0.0}, "highest_hop": 8, "migration_barrier_eV": {"r²SCAN": 0.76, "PBEsol": 0.75, "RPBE": 0.67}}, "lowest_route_along_[14-5]": {"hops_in_a_repeat": 16, "repeat_A": {"[3-2-1]": 3.34, "[14-5]": 5.79}, "highest_hop": 9, "migration_barrier_eV": {"r²SCAN": 0.77, "PBEsol": 0.77, "RPBE": 0.68}}}, {"defect": "S as an interstitial, or on a site beside an interstitial Cu atom", "searched": {"PET-MAD": {"starts": 307, "forms": 119, "paths": 763}, "r²SCAN": {"forms": 17, "paths": 14, "further_tops_looked_at": 13}}, "forms": [{"form": "A", "S": {"height_A": 0.01, "neighbours_A": {"Cu": [2.14, 2.14, 2.14, 2.15, 2.15, 2.16]}, "next_atom_beyond_those_A": 3.11, "Voronoi_volume_A3": 10.0, "from_the_nearest_Cu_site_A": 1.81, "Bader_charge_e": -0.76}, "over_the_lowest_form_eV": {"r²SCAN": 0.0}}, {"form": "B", "S": {"height_A": 0.0, "neighbours_A": {"Cu": [2.11, 2.12, 2.14, 2.15, 2.19, 2.22]}, "next_atom_beyond_those_A": 2.83, "Voronoi_volume_A3": 10.0, "from_the_nearest_Cu_site_A": 1.54, "Bader_charge_e": -0.77}, "over_the_lowest_form_eV": {"r²SCAN": 0.24}}, {"form": "C", "S": {"height_A": 0.34, "neighbours_A": {"Cu": [2.1, 2.12, 2.17, 2.2, 2.22, 2.29]}, "next_atom_beyond_those_A": 2.77, "Voronoi_volume_A3": 10.1, "from_the_nearest_Cu_site_A": 1.39, "Bader_charge_e": -0.78}, "host_atoms_well_off_their_sites": 1, "over_the_lowest_form_eV": {"r²SCAN": 0.4}}], "lowest_form_over_the_lowest_state_of_S_here_eV": {"r²SCAN": 1.2, "PBEsol": 1.26, "RPBE": 0.96}, "main_hops": [{"hop": 1, "between_forms": ["C", "B"], "atoms_that_move_A": [["S", 2.87], ["Cu", 0.83]], "S_at_the_top": {"height_A": 0.19, "neighbours_A": {"Cu": [2.08, 2.1, 2.13, 2.2, 2.33, 2.41, 2.46]}, "next_atom_beyond_those_A": 2.78, "Voronoi_volume_A3": 10.0, "Bader_charge_e": -0.79}, "top_over_its_two_ends_eV": {"r²SCAN": [0.3, 0.45]}, "top_over_the_lowest_form_eV": {"r²SCAN": 0.7}}], "lowest_route_along_[3-2-1]": {"hops_in_a_repeat": 6, "repeat_A": {"[3-2-1]": 3.34, "[14-5]": 5.79}, "highest_hop": 1, "migration_barrier_eV": {"r²SCAN": 0.7, "PBEsol": 0.71, "RPBE": 0.65}}, "lowest_route_along_[14-5]": {"hops_in_a_repeat": 6, "repeat_A": {"[3-2-1]": 3.34, "[14-5]": 5.79}, "highest_hop": 1, "migration_barrier_eV": {"r²SCAN": 0.7, "PBEsol": 0.71, "RPBE": 0.65}}}], "result": {"in the perfect crystal": {"carried_in_r²SCAN_by": "S in place of Cu, with one Cu vacancy", "activation_energy_eV": {"r²SCAN": 1.47, "PBEsol": 1.61, "RPBE": 1.28}}, "along [3-2-1]": {"carried_in_r²SCAN_by": "S in place of Cu, with one Cu vacancy", "activation_energy_eV": {"r²SCAN": 1.3, "PBEsol": 1.4, "RPBE": 1.13}}, "along [14-5]": {"carried_in_r²SCAN_by": "S in place of Cu, with one Cu vacancy", "activation_energy_eV": {"r²SCAN": 1.31, "PBEsol": 1.42, "RPBE": 1.14}}, "segregation_energy_eV_negative_if_bound": {"r²SCAN": -0.52, "PBEsol": -0.49, "RPBE": -0.43}, "easiest_top_over_the_lowest_state_in_the_perfect_crystal_eV": {"r²SCAN": 0.78, "PBEsol": 0.91, "RPBE": 0.69}, "easiest_direction_less_the_perfect_crystal_eV": {"r²SCAN": -0.17, "PBEsol": -0.21, "RPBE": -0.15}, "agreement": "The methods agree on the sign. In r²SCAN, PBEsol and RPBE the activation energy is lower along the boundary. They span 0.06 eV, or 29% of the largest.", "with_the_segregation_energy_counted": {"about": "That difference plus the segregation energy is the change in the activation energy of the flux of S, while it's dilute and in equilibrium with the perfect crystal. A strongly bound one soon fills its sites, and then gains less.", "easiest_direction_less_the_perfect_crystal_eV": {"r²SCAN": -0.69, "PBEsol": -0.7, "RPBE": -0.59}, "agreement": "The methods agree on the sign. In r²SCAN, PBEsol and RPBE that flux has a lower activation energy along the boundary. They span 0.11 eV, or 16% of the largest."}, "log10_rates": {"about": "The common logarithm of (kT/h) exp(−E/kT), per second, with that activation energy as E. The prefactor is assumed, and entropies and correlation are left out, so it may be off by a few powers of ten.", "at_100_C": {"easiest direction": {"r²SCAN": -4.7, "PBEsol": -6.0, "RPBE": -2.4, "spread": 3.6}, "perfect crystal": {"r²SCAN": -7.0, "PBEsol": -8.9, "RPBE": -4.4, "spread": 4.5}}, "at_400_C": {"easiest direction": {"r²SCAN": 3.4, "PBEsol": 2.7, "RPBE": 4.7, "spread": 2.0}, "perfect crystal": {"r²SCAN": 2.1, "PBEsol": 1.1, "RPBE": 3.6, "spread": 2.5}}}}, "structures": {"of": "S in place of Cu, with one Cu vacancy, at the boundary, relaxed in r²SCAN", "cell_A": [[10.0342, 5.7932, 0.0], [-10.0342, 5.7932, 0.0], [0.9193, 1.8469, 27.0566]], "boundary_at_z_A": 13.53, "symbols": "Cu Cu Cu Cu Cu Cu Cu Cu Cu Cu Cu Cu Cu Cu Cu Cu Cu Cu Cu Cu Cu Cu Cu Cu Cu Cu Cu Cu Cu Cu Cu Cu Cu Cu Cu Cu Cu Cu Cu Cu Cu Cu Cu Cu Cu Cu Cu Cu Cu Cu Cu Cu Cu Cu Cu Cu Cu Cu Cu Cu Cu Cu Cu Cu Cu Cu Cu Cu Cu Cu Cu Cu Cu Cu Cu Cu Cu Cu Cu Cu Cu Cu Cu Cu Cu Cu Cu Cu Cu Cu Cu Cu Cu Cu Cu Cu Cu Cu Cu Cu Cu Cu Cu Cu Cu Cu Cu Cu Cu Cu Cu Cu Cu Cu Cu Cu Cu Cu Cu Cu Cu Cu Cu Cu Cu Cu Cu Cu Cu Cu Cu Cu Cu Cu Cu Cu Cu Cu Cu Cu Cu Cu Cu Cu Cu Cu Cu Cu Cu Cu Cu Cu Cu Cu Cu Cu Cu Cu Cu Cu Cu Cu Cu Cu Cu Cu Cu Cu Cu Cu Cu Cu Cu Cu Cu Cu Cu Cu Cu Cu Cu Cu Cu Cu Cu Cu Cu Cu Cu Cu Cu Cu Cu Cu Cu Cu Cu Cu Cu Cu Cu Cu Cu Cu Cu Cu Cu Cu Cu Cu Cu Cu Cu Cu Cu Cu Cu Cu Cu Cu Cu Cu Cu Cu Cu Cu Cu Cu Cu Cu Cu Cu Cu Cu Cu Cu Cu Cu Cu Cu Cu Cu Cu Cu Cu Cu Cu Cu Cu Cu Cu Cu Cu Cu Cu Cu Cu Cu Cu Cu Cu Cu Cu Cu Cu Cu Cu Cu Cu Cu Cu S", "lowest_form_A": [[2.63, 9.51, 0.02], [-1.21, 6.23, 0.03], [-1.62, 8.68, 0.04], [0.7, 7.83, 0.04], [3.05, 7.07, 0.09], [0.29, 10.39, 0.09], [4.54, 11.11, 0.11], [2.14, 7.75, 24.89], [0.64, 11.78, 24.91], [4.57, 8.46, 24.91], [4.97, 11.02, 24.96], [2.66, 10.17, 24.96], [3.07, 12.63, 24.96], [0.22, 9.35, 24.98], [5.98, 3.72, 0.02], [2.14, 0.43, 0.03], [1.72, 2.89, 0.04], [4.04, 2.04, 0.04], [6.39, 1.28, 0.09], [3.64, 4.6, 0.09], [7.89, 5.32, 0.11], [5.48, 1.95, 24.89], [3.98, 5.99, 24.91], [7.92, 2.67, 24.91], [8.32, 5.23, 24.96], [6.0, 4.37, 24.96], [6.42, 6.84, 24.96], [3.56, 3.55, 24.98], [9.32, 9.51, 0.02], [5.48, 6.23, 0.03], [5.07, 8.68, 0.04], [7.38, 7.83, 0.04], [9.74, 7.07, 0.09], [6.98, 10.39, 0.09], [11.24, 11.11, 0.11], [8.83, 7.75, 24.89], [7.33, 11.78, 24.91], [11.26, 8.46, 24.91], [11.66, 11.02, 24.96], [9.34, 10.17, 24.96], [9.76, 12.63, 24.96], [6.91, 9.35, 24.98], [1.21, 9.22, 2.11], [3.6, 8.42, 2.12], [3.1, 10.89, 2.12], [-0.71, 7.58, 2.12], [-2.62, 5.94, 2.13], [1.67, 6.75, 2.14], [5.52, 10.05, 2.14], [1.68, 10.6, 4.19], [2.17, 8.12, 4.19], [-2.14, 7.3, 4.19], [4.08, 9.78, 4.19], [0.25, 6.46, 4.19], [-0.22, 8.95, 4.19], [5.99, 11.43, 4.19], [2.16, 11.98, 6.25], [2.64, 9.49, 6.26], [3.12, 7.01, 6.25], [-1.66, 8.67, 6.25], [0.26, 10.32, 6.26], [0.74, 7.84, 6.26], [4.56, 11.15, 6.25], [0.73, 11.7, 8.32], [3.13, 10.87, 8.32], [3.6, 8.39, 8.33], [5.52, 10.04, 8.32], [-0.7, 7.56, 8.31], [1.22, 9.21, 8.33], [1.7, 6.74, 8.32], [-2.14, 7.29, 10.36], [1.7, 10.6, 10.38], [6.0, 11.4, 10.37], [4.09, 9.78, 10.38], [3.62, 12.26, 10.39], [-0.21, 8.91, 10.4], [2.17, 8.13, 10.42], [2.16, 12.07, 12.4], [0.3, 10.28, 12.42], [2.65, 9.61, 12.49], [-1.69, 8.65, 12.46], [4.58, 11.14, 12.47], [0.74, 7.85, 12.52], [4.03, 9.88, 14.58], [1.56, 9.08, 14.62], [4.52, 12.4, 14.6], [-0.73, 8.22, 14.61], [-0.33, 10.79, 14.64], [3.53, 7.43, 14.52], [2.11, 11.49, 14.67], [-1.25, 9.62, 16.67], [3.06, 8.79, 16.63], [3.56, 11.27, 16.68], [0.67, 7.97, 16.7], [5.94, 12.11, 16.69], [-1.7, 7.13, 16.7], [1.14, 10.45, 16.7], [4.5, 8.5, 18.71], [4.99, 10.99, 18.75], [2.12, 7.69, 18.74], [2.6, 10.16, 18.73], [3.08, 12.65, 18.75], [0.2, 9.34, 18.75], [0.68, 11.83, 18.75], [3.55, 7.41, 20.79], [4.04, 9.89, 20.8], [4.51, 12.38, 20.81], [1.64, 9.06, 20.81], [2.12, 11.54, 20.81], [-0.75, 8.24, 20.82], [-0.27, 10.72, 20.81], [3.09, 8.79, 22.86], [5.94, 12.1, 22.86], [1.65, 12.91, 22.86], [3.56, 11.27, 22.87], [0.68, 7.96, 22.88], [1.18, 10.43, 22.88], [-1.22, 9.63, 22.89], [4.56, 3.43, 2.11], [6.94, 2.63, 2.11], [6.44, 5.09, 2.12], [2.64, 1.78, 2.12], [0.72, 0.14, 2.13], [5.02, 0.95, 2.14], [8.86, 4.26, 2.14], [5.03, 4.81, 4.18], [5.51, 2.33, 4.19], [1.21, 1.51, 4.19], [7.42, 3.99, 4.19], [3.59, 0.67, 4.19], [3.12, 3.15, 4.19], [9.33, 5.64, 4.2], [5.51, 6.18, 6.25], [5.99, 3.7, 6.25], [6.47, 1.22, 6.25], [1.69, 2.88, 6.26], [3.6, 4.53, 6.25], [4.08, 2.04, 6.25], [7.9, 5.36, 6.26], [4.09, 5.9, 8.31], [6.48, 5.08, 8.32], [6.94, 2.6, 8.31], [8.86, 4.24, 8.32], [2.64, 1.76, 8.32], [4.55, 3.41, 8.32], [5.04, 0.94, 8.32], [1.19, 1.5, 10.37], [5.08, 4.77, 10.36], [9.33, 5.61, 10.38], [7.44, 3.97, 10.39], [6.96, 6.44, 10.42], [3.12, 3.13, 10.4], [5.52, 2.31, 10.4], [6.45, 1.13, 12.42], [3.73, 4.5, 12.45], [6.04, 3.7, 12.45], [1.64, 2.9, 12.46], [7.9, 5.33, 12.48], [4.09, 2.06, 12.49], [7.37, 4.1, 14.56], [4.94, 3.3, 14.58], [7.87, 6.61, 14.59], [2.63, 2.41, 14.6], [3.0, 4.93, 14.68], [6.94, 1.67, 14.65], [5.49, 5.73, 14.38], [2.1, 3.81, 16.68], [6.41, 3.01, 16.67], [6.88, 5.49, 16.61], [4.04, 2.17, 16.68], [9.28, 6.32, 16.69], [1.65, 1.34, 16.7], [4.51, 4.67, 16.63], [7.85, 2.72, 18.74], [8.32, 5.21, 18.73], [5.46, 1.9, 18.74], [5.94, 4.38, 18.72], [6.4, 6.85, 18.71], [3.56, 3.55, 18.73], [4.03, 6.03, 18.72], [6.9, 1.62, 20.81], [7.38, 4.11, 20.8], [7.84, 6.59, 20.8], [4.99, 3.27, 20.8], [5.46, 5.75, 20.79], [2.6, 2.45, 20.81], [3.08, 4.93, 20.8], [6.44, 3.0, 22.86], [9.28, 6.31, 22.86], [4.99, 7.12, 22.86], [6.9, 5.48, 22.87], [4.02, 2.17, 22.88], [4.52, 4.64, 22.88], [2.13, 3.83, 22.89], [7.9, 9.22, 2.11], [10.29, 8.42, 2.11], [9.79, 10.89, 2.12], [5.98, 7.57, 2.12], [4.07, 5.94, 2.13], [8.36, 6.74, 2.14], [12.21, 10.06, 2.14], [8.37, 10.6, 4.18], [8.86, 8.12, 4.19], [4.55, 7.3, 4.19], [10.76, 9.78, 4.18], [6.94, 6.46, 4.19], [6.47, 8.95, 4.19], [12.68, 11.43, 4.19], [8.86, 11.98, 6.25], [9.33, 9.5, 6.25], [9.81, 7.01, 6.25], [5.03, 8.67, 6.26], [6.94, 10.32, 6.25], [7.42, 7.84, 6.26], [11.25, 11.15, 6.25], [7.42, 11.7, 8.31], [9.82, 10.87, 8.31], [10.28, 8.39, 8.32], [12.2, 10.04, 8.32], [6.0, 7.55, 8.33], [7.9, 9.22, 8.32], [8.39, 6.73, 8.32], [4.6, 7.26, 10.37], [8.38, 10.59, 10.37], [12.69, 11.37, 10.34], [10.76, 9.77, 10.38], [10.3, 12.25, 10.38], [6.46, 8.91, 10.39], [8.84, 8.12, 10.4], [8.89, 12.02, 12.39], [9.74, 6.96, 12.42], [7.0, 10.24, 12.43], [9.37, 9.52, 12.46], [4.99, 8.66, 12.46], [11.29, 11.15, 12.49], [7.37, 7.8, 12.49], [10.7, 9.88, 14.58], [8.28, 9.06, 14.58], [11.13, 12.37, 14.66], [5.97, 8.24, 14.62], [6.36, 10.78, 14.63], [10.3, 7.46, 14.65], [8.77, 11.49, 14.67], [5.45, 9.62, 16.67], [9.75, 8.8, 16.67], [10.23, 11.26, 16.7], [7.37, 7.96, 16.68], [12.62, 12.12, 16.67], [4.97, 7.12, 16.59], [7.83, 10.43, 16.7], [11.19, 8.52, 18.75], [11.68, 11.0, 18.74], [8.8, 7.69, 18.75], [9.28, 10.16, 18.76], [9.76, 12.65, 18.76], [6.89, 9.34, 18.75], [7.37, 11.82, 18.75], [10.24, 7.41, 20.81], [10.73, 9.9, 20.81], [11.2, 12.38, 20.81], [8.33, 9.06, 20.82], [8.81, 11.54, 20.82], [5.94, 8.23, 20.8], [6.42, 10.72, 20.82], [9.78, 8.8, 22.86], [12.63, 12.1, 22.86], [8.33, 12.91, 22.87], [10.25, 11.27, 22.88], [7.36, 7.96, 22.88], [7.86, 10.43, 22.89], [5.47, 9.62, 22.88], [3.31, 6.83, 12.28]], "top_of_the_easiest_route_A": [[2.63, 9.51, 0.02], [-1.21, 6.23, 0.03], [-1.62, 8.68, 0.04], [0.7, 7.83, 0.04], [3.05, 7.07, 0.09], [0.29, 10.39, 0.09], [4.54, 11.11, 0.11], [2.14, 7.75, 24.89], [0.64, 11.78, 24.91], [4.57, 8.46, 24.91], [4.97, 11.02, 24.96], [2.66, 10.17, 24.96], [3.07, 12.63, 24.96], [0.22, 9.35, 24.98], [5.98, 3.72, 0.02], [2.14, 0.43, 0.03], [1.72, 2.89, 0.04], [4.04, 2.04, 0.04], [6.39, 1.28, 0.09], [3.64, 4.6, 0.09], [7.89, 5.32, 0.11], [5.48, 1.95, 24.89], [3.98, 5.99, 24.91], [7.92, 2.67, 24.91], [8.32, 5.23, 24.96], [6.0, 4.37, 24.96], [6.42, 6.84, 24.96], [3.56, 3.55, 24.98], [9.32, 9.51, 0.02], [5.48, 6.23, 0.03], [5.07, 8.68, 0.04], [7.38, 7.83, 0.04], [9.74, 7.07, 0.09], [6.98, 10.39, 0.09], [11.24, 11.11, 0.11], [8.83, 7.75, 24.89], [7.33, 11.78, 24.91], [11.26, 8.46, 24.91], [11.66, 11.02, 24.96], [9.34, 10.17, 24.96], [9.76, 12.63, 24.96], [6.91, 9.35, 24.98], [1.21, 9.25, 2.11], [3.6, 8.44, 2.11], [3.1, 10.91, 2.12], [-0.7, 7.6, 2.12], [-2.62, 5.96, 2.13], [1.67, 6.77, 2.13], [5.52, 10.08, 2.14], [1.69, 10.65, 4.18], [2.17, 8.17, 4.18], [-2.13, 7.34, 4.19], [4.08, 9.82, 4.19], [0.25, 6.51, 4.19], [-0.21, 8.99, 4.18], [5.99, 11.48, 4.2], [2.18, 12.04, 6.25], [2.65, 9.56, 6.25], [3.13, 7.08, 6.25], [-1.64, 8.73, 6.24], [0.27, 10.38, 6.25], [0.74, 7.9, 6.26], [4.57, 11.22, 6.26], [0.75, 11.78, 8.3], [3.14, 10.96, 8.31], [3.61, 8.48, 8.31], [5.53, 10.13, 8.34], [-0.68, 7.64, 8.33], [1.22, 9.3, 8.32], [1.7, 6.81, 8.32], [-2.14, 7.39, 10.4], [1.71, 10.7, 10.36], [6.03, 11.56, 10.42], [4.09, 9.85, 10.34], [3.66, 12.38, 10.39], [-0.21, 9.02, 10.4], [2.17, 8.2, 10.38], [2.23, 12.19, 12.45], [3.1, 7.04, 12.39], [0.36, 10.4, 12.42], [2.64, 9.55, 12.47], [-1.7, 8.76, 12.45], [0.74, 7.92, 12.49], [4.0, 9.76, 14.64], [1.58, 8.97, 14.61], [4.47, 12.25, 14.62], [-0.76, 8.09, 14.58], [-0.37, 10.64, 14.65], [3.58, 7.33, 14.67], [2.02, 11.38, 14.68], [-1.26, 9.51, 16.66], [3.04, 8.7, 16.69], [3.53, 11.18, 16.68], [0.65, 7.87, 16.68], [5.92, 12.02, 16.67], [-1.74, 7.03, 16.63], [1.12, 10.34, 16.71], [4.49, 8.43, 18.76], [4.98, 10.93, 18.75], [2.1, 7.62, 18.75], [2.59, 10.1, 18.75], [3.07, 12.58, 18.74], [0.19, 9.26, 18.75], [0.68, 11.75, 18.76], [3.54, 7.36, 20.81], [4.03, 9.85, 20.81], [4.5, 12.33, 20.8], [1.63, 9.01, 20.81], [2.12, 11.5, 20.82], [-0.76, 8.19, 20.81], [-0.27, 10.67, 20.81], [3.09, 8.77, 22.86], [5.94, 12.08, 22.86], [1.64, 12.89, 22.87], [3.56, 11.25, 22.88], [0.67, 7.94, 22.88], [1.17, 10.4, 22.89], [-1.22, 9.6, 22.88], [4.56, 3.45, 2.11], [6.95, 2.65, 2.11], [6.45, 5.12, 2.12], [2.64, 1.8, 2.12], [0.73, 0.17, 2.13], [5.02, 0.97, 2.13], [8.87, 4.28, 2.13], [5.03, 4.86, 4.18], [5.52, 2.37, 4.18], [1.22, 1.55, 4.18], [7.43, 4.03, 4.18], [3.6, 0.72, 4.19], [3.13, 3.2, 4.19], [9.34, 5.68, 4.19], [5.52, 6.25, 6.25], [6.0, 3.77, 6.24], [6.48, 1.28, 6.25], [1.7, 2.94, 6.25], [3.6, 4.6, 6.24], [4.09, 2.11, 6.25], [7.91, 5.42, 6.25], [4.09, 6.0, 8.3], [6.48, 5.17, 8.31], [6.98, 2.69, 8.29], [8.88, 4.33, 8.31], [2.67, 1.85, 8.32], [4.56, 3.52, 8.29], [5.06, 1.03, 8.32], [1.24, 1.58, 10.36], [5.06, 4.93, 10.36], [9.36, 5.72, 10.36], [7.46, 4.09, 10.37], [6.98, 6.56, 10.39], [3.16, 3.21, 10.4], [5.55, 2.5, 10.3], [5.54, 6.37, 12.42], [5.32, 1.63, 12.5], [3.71, 4.51, 12.42], [6.04, 3.91, 12.44], [1.67, 2.98, 12.45], [7.98, 5.43, 12.46], [7.36, 3.99, 14.55], [4.93, 3.14, 14.51], [7.84, 6.51, 14.6], [2.6, 2.3, 14.58], [2.99, 4.86, 14.63], [6.92, 1.49, 14.42], [5.42, 5.56, 14.63], [2.1, 3.72, 16.67], [6.4, 2.9, 16.6], [6.89, 5.38, 16.65], [4.01, 2.08, 16.65], [9.27, 6.23, 16.69], [1.64, 1.25, 16.7], [4.48, 4.54, 16.66], [7.83, 2.64, 18.71], [8.32, 5.13, 18.74], [5.45, 1.83, 18.72], [5.93, 4.3, 18.72], [6.41, 6.78, 18.74], [3.54, 3.47, 18.73], [4.02, 5.95, 18.74], [6.89, 1.57, 20.79], [7.37, 4.05, 20.79], [7.84, 6.53, 20.81], [4.98, 3.22, 20.8], [5.46, 5.7, 20.8], [2.59, 2.4, 20.81], [3.07, 4.88, 20.81], [6.44, 2.98, 22.85], [9.28, 6.28, 22.86], [4.99, 7.09, 22.87], [6.9, 5.45, 22.87], [4.02, 2.14, 22.88], [4.52, 4.61, 22.88], [2.13, 3.81, 22.89], [7.9, 9.25, 2.11], [10.29, 8.44, 2.11], [9.79, 10.91, 2.12], [5.98, 7.6, 2.12], [4.07, 5.96, 2.13], [8.36, 6.77, 2.13], [12.21, 10.08, 2.14], [8.38, 10.65, 4.19], [8.86, 8.17, 4.18], [4.56, 7.34, 4.19], [10.77, 9.82, 4.19], [6.94, 6.51, 4.19], [6.48, 8.99, 4.19], [12.68, 11.48, 4.19], [8.86, 12.04, 6.26], [9.34, 9.56, 6.25], [9.82, 7.08, 6.24], [5.04, 8.74, 6.26], [6.95, 10.39, 6.26], [7.43, 7.9, 6.25], [11.25, 11.21, 6.25], [7.43, 11.78, 8.33], [9.83, 10.95, 8.32], [10.3, 8.47, 8.31], [12.21, 10.12, 8.31], [6.01, 7.65, 8.32], [7.92, 9.3, 8.32], [8.39, 6.82, 8.31], [4.57, 7.39, 10.36], [8.4, 10.7, 10.39], [12.7, 11.48, 10.37], [10.79, 9.85, 10.38], [10.32, 12.33, 10.4], [6.5, 9.04, 10.4], [8.88, 8.22, 10.38], [8.87, 12.16, 12.42], [9.81, 7.08, 12.38], [7.06, 10.45, 12.48], [9.35, 9.63, 12.47], [5.04, 8.77, 12.46], [11.3, 11.18, 12.47], [7.45, 7.94, 12.49], [10.72, 9.79, 14.57], [8.3, 8.95, 14.6], [11.18, 12.31, 14.6], [5.94, 8.07, 14.6], [6.39, 10.58, 14.75], [10.28, 7.34, 14.66], [8.77, 11.36, 14.63], [5.43, 9.5, 16.71], [9.75, 8.71, 16.68], [10.23, 11.18, 16.67], [7.36, 7.87, 16.69], [12.61, 12.02, 16.69], [4.98, 7.02, 16.69], [7.84, 10.34, 16.72], [11.19, 8.44, 18.74], [11.66, 10.92, 18.74], [8.8, 7.62, 18.75], [9.28, 10.1, 18.76], [9.74, 12.58, 18.73], [6.88, 9.26, 18.76], [7.36, 11.76, 18.74], [10.24, 7.36, 20.81], [10.72, 9.85, 20.81], [11.18, 12.33, 20.8], [8.32, 9.01, 20.82], [8.8, 11.5, 20.81], [5.93, 8.18, 20.82], [6.42, 10.67, 20.82], [9.78, 8.77, 22.86], [12.62, 12.08, 22.86], [8.33, 12.89, 22.86], [10.24, 11.25, 22.88], [7.36, 7.94, 22.88], [7.86, 10.4, 22.89], [5.47, 9.6, 22.89], [4.47, 11.12, 12.46]]}, "notes_on_the_results": {"doubts": ["For S as an interstitial, or on a site beside an interstitial Cu atom, at the boundary: at its highest point in either direction the two sides have sheared by 0.4 Å, which one defect couldn't do to a wide boundary, so that barrier may depend on the cell's width."]}, "run_times": ["search for forms and paths on the learned potential PET-MAD, 29 runs (107 to 274 atoms): 2 to 5,277 s each on 8 vCPUs (AMD EPYC, Intel Xeon).", "search for forms and paths on the learned potential PET-MAD, 2 runs (272 to 274 atoms): 8,442 to 29,609 s each on 16 vCPUs (AMD EPYC).", "force constants on the learned potential PET-MAD, from which DFT's optimiser starts, 45 runs (272 to 274 atoms): 83 to 576 s each on 8 vCPUs (AMD EPYC, Intel Xeon).", "r²SCAN relaxations of forms, paths and saddles in the DFT code, 53 runs (272 to 274 atoms): 12 to 216 s each on one H100.", "r²SCAN single point, with a search for lower electronic states, in the DFT code, 28 runs (107 to 274 atoms): 41 to 97 s each on one H100.", "PBEsol stresses of the perfect crystal, for its lattice, in the DFT code (1 atoms): 4 s on 16 vCPUs (AMD EPYC).", "PBEsol single point, with a search for lower electronic states, in the DFT code, 10 runs (272 to 274 atoms): 46 to 54 s each on one H100.", "RPBE stresses of the perfect crystal, for its lattice, in the DFT code (1 atoms): 5 s on 16 vCPUs (AMD EPYC).", "RPBE single point, with a search for lower electronic states, in the DFT code, 10 runs (272 to 274 atoms): 48 to 50 s each on one H100.", "r²SCAN single point, with a search for lower electronic states, in the DFT code (273 atoms): 1,506 s on 32 vCPUs (AMD EPYC).", "PBEsol single point, with a search for lower electronic states, in the DFT code (273 atoms): 669 s on 32 vCPUs (AMD EPYC).", "RPBE single point, with a search for lower electronic states, in the DFT code (273 atoms): 787 s on 32 vCPUs (AMD EPYC).", "r²SCAN relaxations of forms, paths and saddles in the DFT code, 4 runs (107 to 108 atoms): 102 to 197 s each on 8 vCPUs (AMD EPYC).", "r²SCAN single point, with a search for lower electronic states, in the DFT code, 3 runs (107 to 108 atoms): 30 to 33 s each on one H200.", "PBEsol single point, with a search for lower electronic states, in the DFT code, 4 runs (107 to 108 atoms): 311 to 346 s each on 8 vCPUs (AMD EPYC).", "RPBE single point, with a search for lower electronic states, in the DFT code, 4 runs (107 to 108 atoms): 335 to 354 s each on 8 vCPUs (AMD EPYC).", "r²SCAN single point, with a search for lower electronic states, in the DFT code (108 atoms): 371 s on 16 vCPUs (AMD EPYC)."]}